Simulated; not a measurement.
{"formula": "Sr2Cu2NpS5", "space_group": "C2/m", "property": "Mössbauer parameters", "of": {"nucleus": "237Np"}, "method": {"name": "r²SCAN", "program": "dft", "known_error": "In our tests its isomer shifts missed 6 measured ones by 6 mm/s on average, of a range of 92."}, "notes": ["The parameters are for atoms at rest. They are calculated with harder PAW data than usual. Velocities are for the γ ray of 59.54 keV. The coupling is eQVzz, for the ground level's tabulated quadrupole moment Q of +3886 mb (Stone, IAEA, INDC(NDS)-0833, 2021).", "The isomer shift is against NpAl₂, from the density at the nucleus by a straight line that is fitted to the measured shifts of 6 sites. So few sites, of which only one is in a metal, make the known error itself unsure. The one of Np(VI) was missed by 16 mm/s when it was left out of the fit. We haven't compared this nucleus's calculated couplings with measured ones.", "Spin–orbit coupling is left out, which can move the gradients at and beside Np. In our tests it moved some heavy elements' by next to nothing, and Bi's in Bi₂Se₃ by over half.", "The gradients are those of the magnetic state, whose order, uneven filling of the orbitals or slight distortion can give a site a gradient or an asymmetry that the structure's symmetry forbids.", "The remaining notes are on the crystal's structure and ground state.", "A partly filled 5f shell has several states in r²SCAN, and a calculation can end in one that is up to 0.1 eV per atom above the lowest, with another gap and another ranking of the magnetic orders.", "The ground state's moments on neptunium are the spins alone, without the orbital moments that spin–orbit coupling brings. The real moments on neptunium, and their order, may be quite different, or they may vanish.", "r²SCAN puts the filled 5f levels of neptunium too high and the empty ones too low, so the real gap may be much wider than r²SCAN's.", "r²SCAN can choose the wrong magnetic order, or give one to a crystal that really has none."], "caution": "The crystal's structure or ground state is in some doubt; see the notes after the results.", "structure": {"cell": {"a": 13.056, "b": 3.983, "c": 9.298, "beta": 116.16}, "sites": [["Sr", "4i", 0.172, 0, 0.6991], ["Cu", "4i", 0.4406, 0, 0.6993], ["Np", "2a", 0, 0, 0], ["S", "2d", 0, 0.5, 0.5], ["S", "4i", 0.1549, 0, 0.3072], ["S", "4i", 0.3848, 0, 0.0707]], "relaxed_in": "r²SCAN", "starting_structure": "a calculated one, made by putting other elements into a structure from the Materials Project or the Crystallography Open Database and relaxing it with the learned potential PET-OMat"}, "values": {"sites": {"Np": {"isomer_shift_mm_per_s": 2, "quadrupole_coupling_mm_per_s": null}}}, "ground_state": {"method": "r²SCAN", "program": "dft", "energy_above_hull_meV_per_atom": 0, "magnetic_order": "antiferromagnetic", "kind_of_order_is_decided_in_this_method": false}, "notes_on_the_results": {"notes": ["At Np the calculation gives a quadrupole coupling eQVzz of +22.83 mm/s, from Vzz = +11.7 at 78° to its shortest bond (to S) and η = 0.72, with Vzz in 10²¹ V/m².", "No quadrupole coupling is given as a value, since the f shell may be partly filled, and this calculation can't be relied on for which of its orbitals are filled.", "No hyperfine field is given, since at Np it usually comes mostly from the 5f electrons' orbital moment, which needs spin–orbit coupling.", "The remaining notes are on the crystal's structure and ground state.", "The magnetic order is undecided, since the lowest states are too close to rank with confidence.", "The gap depends on the order: in r²SCAN and on the same k-points, another state, with a net moment of 3.0 μB per formula unit, has a gap that is 0.08 eV narrower."]}, "run_times": {"this_property": ["r²SCAN single point with electric field gradients (20 atoms, 120 k-points, spin-polarised, 800 eV cutoff): 79 s on 16 vCPUs (AMD EPYC)."]}}